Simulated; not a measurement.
{"formula": "CsNaPdBi2", "space_group": "Cmcm", "property": "band gap", "method": {"name": "HSE06, without phonons or spin–orbit coupling, but for the values that name the coupling", "program": "dft", "known_error": "In our tests on nine compounds of Pd, Pt or Ir without moments, none an oxide, fluoride or chloride, HSE06 missed the measured gap by 0.3 eV on average, either way."}, "notes": ["HSE06's band edges were sought on its k-mesh, at points where the ground state's bands lie at or near their edges, and where its own levels pointed to a narrower gap. So a place that symmetry doesn't fix is usually taken from those bands, and is only rough.", "The change that spin–orbit coupling makes to the gap is from HSE06 made self-consistent with it.", "Coordinates of k are in the reciprocal axes of the conventional cell."], "structure": {"cell": {"a": 7.521, "b": 13.812, "c": 6.354}, "sites": [["Cs", "4c", 0, 0.3936, 0.25], ["Na", "4c", 0, 0.819, 0.25], ["Pd", "4a", 0, 0, 0], ["Bi", "8g", 0.1965, 0.1221, 0.25]], "relaxed_in": "r²SCAN+rVV10", "starting_structure": "a calculated one, made by putting other elements into a structure from the Materials Project or the Crystallography Open Database and relaxing it with the learned potential PET-OMat"}, "values": {"band_gap_eV": 0.69, "gap_type": "indirect", "valence_top_at": "near k = (0, 1, 0.45)", "conduction_bottom_at": "near k = (0.48, 0.07, 0)", "least_direct_gap_eV": 0.97, "least_direct_gap_at": "near k = (0.48, 0.07, 0)", "band_gap_with_spin_orbit_eV": 0.52, "least_direct_gap_with_spin_orbit_eV": 0.72}, "ground_state": {"method": "r²SCAN+rVV10", "program": "dft", "energy_above_hull_meV_per_atom": 15, "band_gap_eV": 0.49, "band_gap_with_spin_orbit_eV": 0.42, "magnetic_order": "none"}, "notes_on_the_results": {"notes": ["The coupling changes the ground state's gap by at most a third, and on average narrows its direct gaps by under a third of the least one, so the bands are taken not to be inverted by it."]}, "run_times": {"this_property": ["HSE06 single point with band energies, 3 runs (10 atoms): from 22 s (3×3×3 k-mesh, bands at 10 k-points) to 26 s (48 k-points, bands at 7 k-points) on 16 vCPUs (Intel Xeon), summing to 70 s.", "HSE06+SOC single point with band energies (10 atoms, 32 k-points, bands at 3 k-points): 99 s on 32 vCPUs (Intel Xeon).", "Together these used 71 vCPU-minutes."]}}